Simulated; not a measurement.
{"formula": "Ba6Sn2NF", "space_group": "Fm-3m", "property": "Bader charges", "method": {"name": "r²SCAN+rVV10, with Bader's analysis of the density", "program": "our DFT code", "known_error": "In our tests on over 100 crystals, our DFT code's and VASP's mean charges of an element differed by 0.01 e in the median, and by about 0.3 e at most, in perchlorates, where our DFT code's match a calculation with all the electrons."}, "notes": ["A Bader charge is not an oxidation state: in a salt it's usually smaller, and in an alloy it also counts how the atoms share the space.", "Our own script averages the atoms' charges, and gives any maximum of the density on a bond between two like atoms of a non-metal or metalloid to those atoms.", "Electrons between the atoms, as in an electride, count as an atom's unless the density has a maximum there.", "The values leave out spin–orbit coupling."], "caution": "The crystal's structure or ground state is in some doubt; see the notes after the results.", "values": {"mean_charges_e": {"Ba": 1.18, "Sn": -2.17, "N": -1.86, "F": -0.9}, "mean_basin_volumes_Å3": {"Ba": 29.8, "Sn": 60.2, "N": 17.8, "F": 14.7}}, "structure": {"cell": {"a": 10.99}, "sites": [["Ba", "24e", 0.2427, 0, 0], ["Sn", "8c", 0.25, 0.25, 0.25], ["N", "4a", 0, 0, 0], ["F", "4b", 0.5, 0.5, 0.5]], "relaxed_in": "r²SCAN+rVV10", "starting_structure": "a calculated one from the Alexandria database"}, "ground_state": {"method": "r²SCAN+rVV10", "program": "our DFT code", "energy_above_hull_meV_per_atom": 0, "magnetic_order": "none"}, "notes_on_the_results": {"notes": ["The remaining notes are on the crystal's structure and ground state.", "The ground state's bands, in r²SCAN+rVV10, touch or overlap only slightly, and that functional can close a real gap."]}, "run_times": {"this_property": ["Our DFT code, r²SCAN+rVV10 single point with Bader charges (10 atoms, 7×7×7 k-mesh): 20 s on 4 vCPUs (AMD EPYC)."]}}